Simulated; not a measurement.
{"formula": "VPd6Au3", "space_group": "P2_1/m", "property": "Mössbauer parameters", "of": {"nucleus": "197Au"}, "method": {"name": "r²SCAN", "program": "dft", "known_error": "Those of linear gold(I) were 11 to 38% too small, and those of square-planar gold(III) up to 1.9 mm/s off, most of all where the measured one is near zero. These runs use the DFT code's usual PAW data, as the ground state did."}, "notes": ["The hyperfine field rests on the calculated magnetic order, leaves out its orbital and dipolar parts, which can be as large, and isn't given as a value. It has hardly been tested at this nucleus, and may be several times off.", "Spin–orbit coupling is left out, which can move the gradients at and beside Au. In our tests it moved some heavy elements' by next to nothing, and Bi's in Bi₂Se₃ by over half.", "The gradients are those of the magnetic state, whose order, uneven filling of the orbitals or slight distortion can give a site a gradient or an asymmetry that the structure's symmetry forbids.", "Where the asymmetry is near 1, the signs and Vzz's axis say little.", "The remaining notes are on the crystal's structure and ground state.", "r²SCAN can give a metal moments that are too large, or that the real one lacks, and can choose the wrong order."], "caution": "Some of these results are doubtful; see the notes after them.", "values": {"sites": {"Au1": {"isomer_shift_mm_per_s": null, "quadrupole_splitting_mm_per_s": 0.32, "Vzz_1e21_V_per_m2": 3.02, "asymmetry": 0.03, "Vzz_axis": "towards a neighbouring Pd", "contact_hyperfine_field_T": null}, "Au2": {"isomer_shift_mm_per_s": null, "quadrupole_splitting_mm_per_s": -0.4, "Vzz_1e21_V_per_m2": -3.34, "asymmetry": 0.96, "Vzz_axis": "towards a neighbouring Pd", "contact_hyperfine_field_T": null}, "Au3": {"isomer_shift_mm_per_s": null, "quadrupole_splitting_mm_per_s": 0.12, "Vzz_1e21_V_per_m2": 1.0, "asymmetry": 1.0, "contact_hyperfine_field_T": null}}}, "structure": {"cell": {"a": 8.752, "b": 4.004, "c": 8.875, "beta": 91.25}, "sites": [["V", "2e", 0.0549, 0.25, 0.3901], ["Pd", "2e", 0.134, 0.25, 0.6841], ["Pd", "2e", 0.3378, 0.25, 0.3045], ["Pd", "2e", 0.5533, 0.25, 0.8992], ["Pd", "2e", 0.772, 0.25, 0.5036], ["Pd", "2e", 0.8532, 0.25, 0.7965], ["Pd", "2e", 0.9517, 0.25, 0.1078], ["Au", "2e", 0.2469, 0.25, 0.999], ["Au", "2e", 0.4502, 0.25, 0.5992], ["Au", "2e", 0.6511, 0.25, 0.2041]], "relaxed_in": "r²SCAN", "starting_structure": "a calculated one from the Alexandria database"}, "ground_state": {"method": "r²SCAN", "program": "dft", "energy_above_hull_meV_per_atom": 13, "magnetic_order": "ferromagnetic", "kind_of_order_is_decided_in_this_method": false}, "notes_on_the_results": {"notes": ["The parameters are for atoms at rest. Velocities are for the γ ray of 77.3 keV. The splitting has the sign of eQVzz, for the ground level's tabulated quadrupole moment Q of +547 mb (Stone, IAEA, INDC(NDS)-0833, 2021). A site's number counts its element's sites in the structure's order.", "At Au1 the isomer shift comes out as +0.93 mm/s.", "At Au1, a coarser mesh of k-points changes the quadrupole splitting by 0.02 mm/s.", "At Au1 the calculation gives a contact hyperfine field of −2.4 T, counted as positive along the crystal's net spin moment.", "At Au2 the isomer shift comes out as +0.53 mm/s.", "At Au2, a coarser mesh of k-points changes the quadrupole splitting by 0.02 mm/s.", "At Au2 the calculation gives a contact hyperfine field of −6.1 T, counted as positive along the crystal's net spin moment.", "At Au3 the isomer shift comes out as +0.55 mm/s.", "At Au3, a coarser mesh of k-points changes the quadrupole splitting by 0.03 mm/s.", "At Au3 the asymmetry is so near 1 that the quadrupole splitting and Vzz have no sign.", "At Au3 the calculation gives a contact hyperfine field of +5.4 T, counted as positive along the crystal's net spin moment.", "By Löwdin's projections in the DFT code, Au1's d orbitals hold 9.72 electrons, and dxy + dx²−y² − (dxz + dyz)/2 − dz² is 0.00, with z along the axis of Vzz; Au2's d orbitals hold 9.73 electrons, and dxy + dx²−y² − (dxz + dyz)/2 − dz² is +0.01, with z along the axis of Vzz; Au3's d orbitals hold 9.74 electrons, and dxy + dx²−y² − (dxz + dyz)/2 − dz² is 0.00, with z along the axis of Vzz. These counts move charge from anions to cations, so they compare only between sites with like neighbours, and to about 0.03 electron. A positive imbalance makes Vzz more positive, but uneven p orbitals, which aren't counted, often outweigh it.", "The isomer shift is against a source in Pt, from the density at the nucleus by a straight line that is fitted to the measured shifts of 12 sites. It misses those by nearly a fifth of their range, so the shift isn't given as a value.", "The remaining notes are on the crystal's structure and ground state.", "The magnetic order is undecided, since an order that lay near or below parallel spins in rougher runs has no final run on this structure."]}, "run_times": {"this_property": ["r²SCAN single point with electric field gradients (40 atoms, 180 k-points, spin-polarised): 11 min on 16 vCPUs (Intel Xeon).", "r²SCAN single point with electric field gradients on a coarser k-mesh as a check (40 atoms, 90 k-points, spin-polarised): 5.0 min on 16 vCPUs (Intel Xeon).", "r²SCAN single point (40 atoms, 150 k-points, spin-polarised): 11 min on 16 vCPUs (Intel Xeon).", "Together these used 7.4 vCPU-hours."]}}